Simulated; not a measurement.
{"formula": "RbKNaH3", "space_group": "P2_1/m", "property": "band gap", "method": {"name": "HSE06, without phonons or spin–orbit coupling, but for the values that name the coupling", "program": "dft", "known_error": "In our tests on crystals other than halides to which it gave 4 to 6 eV, HSE06 missed 14 measured band gaps by 0.4 eV on average, nearly always too narrow, and 28 edges of absorption by as much, either way."}, "notes": ["Coordinates of k are in the reciprocal axes of the conventional cell."], "values": {"band_gap_eV": 4.1, "gap_type": "indirect", "valence_top_at": "zone-boundary point k = (0.5, 0, −0.5)", "conduction_bottom_at": "zone-boundary point k = (0, 0, 0.5)", "least_direct_gap_eV": 4.27, "least_direct_gap_at": "zone-boundary point k = (0, 0, 0.5)", "band_gap_with_spin_orbit_eV": 4.1}, "structure": {"cell": {"a": 6.693, "b": 3.926, "c": 9.725, "beta": 101.05}, "sites": [["Rb", "2e", 0.1542, 0.25, 0.1839], ["K", "2e", 0.7368, 0.25, 0.4469], ["Na", "2e", 0.3707, 0.25, 0.8602], ["H", "2e", 0.0635, 0.25, 0.6763], ["H", "2e", 0.5411, 0.25, 0.675], ["H", "2e", 0.7083, 0.25, 0.0313]], "relaxed_in": "r²SCAN", "starting_structure": "a calculated one from the Alexandria database"}, "ground_state": {"method": "r²SCAN", "program": "dft", "energy_above_hull_meV_per_atom": 22, "band_gap_eV": 3.55, "magnetic_order": "none"}, "notes_on_the_results": {"notes": ["Spin–orbit coupling doesn't change the gap in r²SCAN on this structure, and so is taken not to change HSE06's."]}, "run_times": {"this_property": ["HSE06 single point with band energies (12 atoms, 30 k-points, bands at 9 k-points): 15 s on 16 vCPUs (Intel Xeon).", "r²SCAN+SOC single point with band energies (12 atoms, 36 k-points, with a search for the band edges over many further k-points): 6 s on 16 vCPUs (Intel Xeon).", "Together these used 5.6 vCPU-minutes.", "Of these, the runs added for a study of the band edges with spin–orbit coupling (methods run: r²SCAN+SOC) used 96 vCPU-seconds.", "A calculation may also rest on runs that weren't added for it."]}}